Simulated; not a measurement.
{"formula": "NbB5O10", "space_group": "P2_1/c", "property": "spin–orbit splittings at the band edges", "method": {"name": "r²SCAN with spin–orbit coupling", "program": "dft", "known_error": "In our tests on 11 semiconductors with no atom heavier than tellurium, r²SCAN's split-off energies were typically 5% under the measured ones (in Carrier and Wei, arXiv:cond-mat/0403409), while its gaps are usually too narrow, and its spin splittings have had only one test against measurement (Sakano et al., arXiv:1205.3005)."}, "notes": ["The bands, and so the gap, were made self-consistent with spin–orbit coupling, with no atom moved.", "The crystal has an inversion, which with time reversal keeps every level twofold, so no band's spins are split.", "The remaining notes are on the crystal's structure and ground state.", "In a wide-gap oxide of Ti, V, Nb, Ta, Mo or W, the gap in r²SCAN is typically 0 to 15% below the measured edge of absorption, by our tests."], "caution": "The crystal's structure or ground state is in some doubt; see the notes after the results.", "structure": {"cell": {"a": 7.525, "b": 14.823, "c": 7.502, "beta": 87.51}, "sites": [["Nb", "4e", 0.1448, 0.1227, 0.4646], ["B", "4e", 0.2229, 0.7261, 0.9917], ["B", "4e", 0.2229, 0.0287, 0.0894], ["B", "4e", 0.223, 0.5034, 0.2858], ["B", "4e", 0.3279, 0.6181, 0.4878], ["B", "4e", 0.5277, 0.7524, 0.9802], ["O", "4e", 0.0814, 0.665, -0.0073], ["O", "4e", 0.1893, 0.6871, 0.5222], ["O", "4e", 0.1691, 0.0531, 0.923], ["O", "4e", 0.1717, 0.0867, 0.231], ["O", "4e", 0.181, 0.0261, 0.6141], ["O", "4e", 0.3092, 0.5474, 0.6227], ["O", "4e", 0.3042, 0.5818, 0.3069], ["O", "4e", 0.3914, 0.692, 0.9609], ["O", "4e", 0.3021, 0.214, 0.5106], ["O", "4e", 0.5065, 0.6587, 0.4922]], "relaxed_in": "r²SCAN", "starting_structure": "a calculated one from the Alexandria database"}, "values": {"r²SCAN_gap_without_the_coupling_eV": 4.1, "r²SCAN_gap_with_the_coupling_eV": 4.1, "valence_top_at": "Γ", "conduction_bottom_at": "Γ", "valence_spin_splitting_meV": 0, "valence_spin_splitting_coefficient_α_eV_Å": 0, "conduction_spin_splitting_meV": 0, "conduction_spin_splitting_coefficient_α_eV_Å": 0}, "ground_state": {"method": "r²SCAN", "program": "dft", "energy_above_hull_meV_per_atom": 112, "magnetic_order": "none"}, "notes_on_the_results": {"notes": ["Without the coupling, neither edge is a threefold level that lies clear of the other bands, so no split-off energy is given.", "The remaining notes are on the crystal's structure and ground state.", "The crystal's relaxation moved far from the starting structure."]}, "run_times": {"this_property": ["r²SCAN+SOC single point with band energies (64 atoms, 12 k-points, with a search for the band edges over many further k-points): 29 s on 16 vCPUs (AMD EPYC)."]}}